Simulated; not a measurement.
{"formula": "NaZn13", "space_group": "Fm-3c", "property": "plasma frequency and Fermi velocity", "method": {"name": "r²SCAN", "program": "The DFT code and BoltzTraP2 26.3.1", "known_error": "In our tests on 28 metals, its plasma frequencies missed the measured ones by 13% in the median and were mostly too high, most of all in the magnets Fe and FeSn, at 1.7 and 2.6 times the measured."}, "notes": ["BoltzTraP2 interpolated the bands from 145 irreducible k-points. The sums over the Fermi surface are at 300 K, without spin–orbit coupling. The plasma frequency is Drude's, unscreened. All electrons are taken to have one mean free path λ, which isn't calculated. Correlations that make electrons heavier are left out."], "caution": "The crystal's structure or ground state is in some doubt; see the notes after the results.", "structure": {"cell": {"a": 12.066}, "sites": [["Na", "8a", 0.25, 0.25, 0.25], ["Zn", "8b", 0, 0, 0], ["Zn", "96i", 0, 0.1191, 0.1805]], "relaxed_in": "r²SCAN", "starting_structure": "a measured one from the Crystallography Open Database"}, "values": {"plasma_frequency_eV": 3.82, "rms_fermi_velocity_1e5_m_per_s": 9.13, "resistivity_times_mean_free_path_1e-16_ohm_m2": 31.2}, "ground_state": {"method": "r²SCAN", "program": "dft", "energy_above_hull_meV_per_atom": 0, "magnetic_order": "none"}, "notes_on_the_results": {"notes": ["On their own k-mesh, these sums have 0.11 states per eV and atom at the Fermi level.", "The remaining notes are on the crystal's structure and ground state.", "Its volume ends 5% smaller than in the measured structure from which it began, which is beyond the usual error."]}, "run_times": {"this_property": ["r²SCAN single point with band energies, 7 runs (28 atoms, 5×5×5 k-mesh): from 12 s (bands at 16 k-points) to 70 s (bands at 320 k-points) on 16 vCPUs (AMD EPYC), summing to 4.7 min.", "BoltzTraP2, band interpolation and Boltzmann transport, 4 runs (28 atoms, 6 bands): from 5 s (16 irreducible k-points) to 7 s (145 irreducible k-points) on 4 vCPUs (AMD EPYC), summing to 24 s.", "Together these used 76 vCPU-minutes."]}}